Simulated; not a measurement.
{"guest": "Cl", "face": "Ru(10-15)", "about": "Cl on the face and between the atoms under it. That bears on whether it gathers at the face of a growing film of Ru, or is buried in it. The face was cut from the crystal with a = 2.71, c = 4.28 Å. It has narrow (0001) terraces, between steps of both close-packed sorts.", "coverage": "1 Cl atom in the cell, or 1.0 on each nm²", "method": "Plane-wave PAW DFT in VASP 6.6.1, with its usual datasets at 450 eV. rev-vdW-DF2 made the structures, from the proposals of the learned potential PET-MAD. RPBE, BEEF-vdW and r²SCAN+rVV10 are single points on those, with all lengths scaled to each one's own lattice. The face is an ideal one, in a small cell with no other defect, and energies are electronic unless they say otherwise. The slab is Ru78, 9.6 Å thick with its lowest 21 atoms held, in a cell of 1.01 nm² by 23.3 Å. Its k-mesh is 2×3 shifted for structures and 3×4 shifted for energies, which are extrapolated from a Gaussian smearing of 0.2 eV, and have a dipole correction. The slab's runs have no spin, and each state was tested for a magnet from one start in rev-vdW-DF2. Against rev-vdW-DF2's, lengths are +0.9% in RPBE, +0.8% in BEEF-vdW, -0.3% in r²SCAN+rVV10. A depth is measured from the surface that a ball of radius 4 Å traces as it rolls over the film's nuclei. An atom is on the face where that is negative, shallow down to 2.15 Å, and deep from there to 4.3 Å.", "search": "PET-MAD relaxed 224 starts of the atom, on the face and under it, and found 16 minima that leave the other atoms on their sites. DFT relaxed the lowest few of each zone, and also started in up to three shallow holes where PET-MAD has no minimum. A zone's state is the lowest that ended there. Any structure in which whole planes of the film had slid was set aside, even if lower, since these values are for the unfaulted film. PET-MAD then tried 6 bands between near minima, and 48 pushes of the atom. A top is the highest saddle that DFT converged on the lowest route that was found between two states, and was followed down on both sides. A route may begin at any site on the face whose depth is less than −0.8 Å, since moves along the face are taken to be easier. A lower state or route may exist, and a hop this near the face needn't have the bulk's barrier. Last, as a test, each buried state with a film atom over 0.6 Å off its clean site was shaken at random, by about 0.08 Å an atom, and relaxed again. One such shake can miss an unstable state.", "known_errors": ["Our check against measurements, mostly quoted ones, had only lone atoms in pure metals, with no halogen and only two on a lattice site. It added the interstitials' zero-point energies. For the deepest H's energy against the enthalpy of solution in the bulk, in 14 cases (H), rev-vdW-DF2 was off by a mean 0.11 eV (24% of their mean size), and by 21% in the changes between them, which met our mark. The first figure is 42% in RPBE, 52% in BEEF-vdW and 23% in r²SCAN+rVV10. For the face's state against the deepest, beside the enthalpy of segregation, in 15 cases (C, S, Si and H), rev-vdW-DF2 was off by a mean 0.29 eV (23% of their mean size), and by 56% in the changes between them, which missed our mark. The first figure is 25% in RPBE, 25% in BEEF-vdW and 30% in r²SCAN+rVV10. Those on a lattice site were off by 0.70 eV (50%) and 0.75 eV (79%), against measurements that we had marked beforehand as weak.", "For the barriers against measured ones, most of which are of diffusion in the bulk and were set beside the inner hop's, in 15 cases (C, H, N and O), rev-vdW-DF2 was off by a mean 0.24 eV (18% of their mean size), and by 34% in the changes between them, which missed our mark. The first figure is 17% in RPBE, 19% in BEEF-vdW and 19% in r²SCAN+rVV10.", "In random samples, the differences between a case's states and tops moved by a mean 0.01 eV (1% of their mean size) and at most 0.10 eV, in 174 cases, with two more k-points each way in rev-vdW-DF2. Lone atoms' formation energies then moved by a mean 0.01 eV (1% of their mean size) and at most 0.14 eV, in 171 cases. The Bader charges' grid wasn't tested.", "Our DFT code, a second code with its own datasets, differed on the energies between states and tops by a mean 0.02 eV (1% of their mean size) and at most 0.14 eV, in 122 cases, and in r²SCAN+rVV10 by a mean 0.02 eV (1% of their mean size) and at most 0.15 eV, in 122 cases. It didn't repeat the formation energies.", "On lattice sites, a larger slab moved those differences in rev-vdW-DF2 by a mean 0.11 eV (13% of their mean size) and at most 0.53 eV, in 18 cases, and the formation energies by a mean 0.09 eV (5% of their mean size) and at most 0.59 eV, in 20 cases.", "Between the atoms, a larger slab moved those differences in rev-vdW-DF2 by a mean 0.08 eV (4% of their mean size) and at most 0.37 eV, in 9 cases, and the formation energies by a mean 0.05 eV (4% of their mean size) and at most 0.20 eV, in 9 cases.", "With three times the starts, on the same potential, 1 of 119 states and 1 of 15 tops were new or over 0.05 eV lower."], "states": {"on the face": {"formation_energy_eV": {"from": "HCl less ½ H2, in the gas", "rev-vdW-DF2": -2.01, "RPBE": -1.6, "BEEF-vdW": -1.82, "r²SCAN+rVV10": -2.16, "range": "0.56 eV, 30% of their mean size", "signs": "agree"}, "in_rev-vdW-DF2": {"depth_Å": -2.19, "height_over_the_clean_face's_outermost_atoms_Å": 1.84, "nearest_neighbours_Å": {"Ru": [2.39, 2.39]}, "bader_charge_e": -0.45, "largest_move_of_a_film_atom_Å": 0.06, "strain_energy_of_the_film_without_its_guests_on_the_structures_mesh_eV": 0.05, "wavenumbers_cm-1": "62 151 271", "it_and_its_neighbours_Å": "Cl 0.00 0.00 1.84; Ru 0.21 1.37 -0.10; Ru 0.50 -1.29 -0.10"}}, "shallow": "No minimum was found that leaves the other atoms on their sites. DFT's starts there ended 3 on the face and 1 with one of the film's atoms moved by over 1.5 Å. The lowest structure at that depth, with one of the film's atoms moved by over 1.5 Å, lies +6.52 eV from the state on the face, in rev-vdW-DF2 on the structures' mesh.", "deep": {"formation_energy_eV": {"from": "HCl less ½ H2, in the gas", "rev-vdW-DF2": 6.87, "RPBE": 7.28, "BEEF-vdW": 7.0, "r²SCAN+rVV10": 7.1, "range": "0.41 eV, 6% of their mean size", "signs": "agree"}, "energy_over_that_on_the_face_eV": {"rev-vdW-DF2": 8.89, "RPBE": 8.87, "BEEF-vdW": 8.82, "r²SCAN+rVV10": 9.26, "range": "0.44 eV, 5% of their mean size", "signs": "agree"}, "in_rev-vdW-DF2": {"depth_Å": 3.94, "height_over_the_clean_face's_outermost_atoms_Å": -4.98, "nearest_neighbours_Å": {"Ru": [2.06, 2.1, 2.11, 2.11]}, "bader_charge_e": -0.45, "largest_move_of_a_film_atom_Å": 0.9, "strain_energy_of_the_film_without_its_guests_on_the_structures_mesh_eV": 4.77, "wavenumbers_cm-1": "401 409 548", "it_and_its_neighbours_Å": "Cl 0.00 0.00 -4.98; Ru 0.59 0.06 -3.01; Ru 1.32 0.14 -6.61; Ru -1.40 1.42 -5.66; Ru -1.06 -1.69 -5.66"}}}, "barriers": {"from the face to the deep state": "Unknown, which doesn't show that it's high. The search with the potential found no route."}, "doubts": ["Some of these results are doubtful; see the notes after them."], "notes_on_the_results": {"doubts": ["The deep state isn't the lowest that was found. A structure with one of the film's atoms moved by over 1.5 Å lies 2.24 eV lower, in rev-vdW-DF2 on the structures' mesh, and such structures weren't sought for themselves."]}, "run_times": ["rev-vdW-DF2 single points on a crystal at several volumes in VASP (2 atoms): 370 s on 16 vCPUs (AMD EPYC).", "RPBE single points on a crystal at several volumes in VASP (2 atoms): 45 s on 16 vCPUs (AMD EPYC).", "BEEF-vdW single points on a crystal at several volumes in VASP (2 atoms): 384 s on 16 vCPUs (AMD EPYC).", "r²SCAN+rVV10 single points on a crystal at several volumes in VASP (2 atoms): 132 s on 16 vCPUs (AMD EPYC).", "a search with the learned potential PET-MAD, 4 runs (78 to 79 atoms): 61 to 2,925 s each on 16 vCPUs (AMD EPYC).", "rev-vdW-DF2 relaxation of a slab in VASP, with the learned potential PET-MAD choosing the steps, 17 runs (78 to 79 atoms): 1,325 to 14,060 s each on 16 vCPUs (AMD EPYC, Intel Xeon).", "rev-vdW-DF2 single point on a slab in VASP, with Bader's charges by critic2, 4 runs (78 to 79 atoms): 1,167 to 1,848 s each on 16 vCPUs (AMD EPYC).", "RPBE, BEEF-vdW and r²SCAN+rVV10 single points on a slab in VASP, 3 runs (78 to 79 atoms): 6,910 to 9,181 s each on 16 vCPUs (AMD EPYC).", "rev-vdW-DF2 test for spin in VASP (78 atoms): 2,540 s on 16 vCPUs (AMD EPYC).", "rev-vdW-DF2 test for spin, force constants of a guest, and single point without it in VASP, 2 runs (79 atoms): 10,638 to 14,926 s each on 16 vCPUs (AMD EPYC).", "rev-vdW-DF2 relaxation of a molecule, and its single points in four functionals, in VASP, 2 runs (2 atoms): 132 to 182 s each on 16 vCPUs (AMD EPYC)."]}